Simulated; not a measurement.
{"formula": "Na2CuInF7", "space_group": "Pnma", "property": "relaxed structure and formation energy", "method": {"name": "r²SCAN+U (U = 3 eV on Cu)", "program": "dft", "known_error": "On oxides, oxysalts and halides of mono- and divalent Cu in our tests, each left out of the fit of its elements' energies, it missed measured formation enthalpies by 0.02 eV per atom on average. Its competing phases and elements may have used any of our builds. Put on one zero, their energies agreed within 0.13 meV per atom in nine of ten, but about one magnetic run in fifty ended in another state."}, "notes": ["The hull is built from a list of measured and predicted phases of these elements, in the same method. Most of those were relaxed by a learned potential and then loosely by DFT, which in a few left the potential's cell as it was.", "The energies of the metals with a U, and of O₂, F₂ and Cl₂, each have a shift that is fitted to measured formation enthalpies.", "A label such as Na1 counts that element's sites, in the structure's order.", "The formation energy is relative to bcc Na, Cu's fitted energy, tetragonal In and F₂'s fitted energy.", "In our tests on five chlorides and bromides, the gap in r²SCAN with a U was up to 1.5 eV too narrow. We have tested no fluoride, whose gap may be several eV too narrow.", "r²SCAN+U can choose the wrong magnetic order, or give one to a crystal that really has none."], "caution": "Some of these results are doubtful; see the notes after them.", "structure": {"cell": {"a": 10.279, "b": 7.289, "c": 7.543}, "sites": [["Na", "4a", 0, 0, 0], ["Na", "4c", 0.2381, 0.25, 0.2774], ["Cu", "4b", 0, 0, 0.5], ["In", "4c", 0.2228, 0.25, 0.7509], ["F", "4c", 0.0769, 0.25, 0.5084], ["F", "4c", 0.1403, 0.25, 0.0048], ["F", "4c", 0.3465, 0.25, 0.5366], ["F", "8d", 0.1238, -0.005, 0.7329], ["F", "8d", 0.1369, 0.5521, 0.3419]], "relaxed_in": "r²SCAN+U (U = 3 eV on Cu)", "before_relaxation": {"source": "a calculated one from the Materials Project", "space_group": "Pnma", "cell": {"a": 10.73, "b": 7.361, "c": 7.836}, "sites": [["Na", "4a", 0, 0, 0], ["Na", "4c", 0.2378, 0.25, 0.2825], ["Cu", "4b", 0, 0, 0.5], ["In", "4c", 0.2327, 0.25, 0.7745], ["F", "4c", 0.0331, 0.25, 0.4602], ["F", "4c", 0.1415, 0.25, 0.017], ["F", "4c", 0.3331, 0.25, 0.5444], ["F", "8d", 0.1222, 0.0186, 0.7346], ["F", "8d", 0.1402, 0.5455, 0.3497]]}}, "values": {"formation_energy_eV_per_atom": -2.658, "energy_above_hull_meV_per_atom": 0, "band_gap_eV": 2.9, "gap_is_direct": false, "least_direct_gap_eV": 2.95, "density_g_per_cm3": 4.2, "volume_Å3_per_atom": 12.84, "magnetic_order": "antiferromagnetic", "kind_of_order_is_decided_in_this_method": true, "net_moment_μB_per_formula_unit": 0.0, "dimensions_of_bonding": 3, "is_polar": false, "nearest_neighbours_Å": {"Cu–F": 1.88, "In–F": 2.06, "Na–F": 2.25}, "neighbours": {"Na1": "8 F (6 at 2.32 to 2.43 and 2 at 2.96 Å)", "Na2": "7 F at 2.25 to 2.48 Å", "Cu": "6 F (2 at 1.88, 2 at 1.99 and 2 at 2.17 Å) [CuF₆ octahedron, uneven bonds, angles 76 to 104°]", "In": "7 F at 2.06 to 2.37 Å", "F1": "2 Cu at 1.99 Å (133° apart), 1 In at 2.37 Å and 1 Na at 2.40 Å", "F2 and F3": "1 In at 2.06 to 2.09 Å and 3 Na at 2.25 to 2.43 Å", "F4": "1 In at 2.12 Å, 1 Cu at 2.17 Å and 2 Na at 2.31 and 2.38 Å", "F5": "1 Cu at 1.88 Å, 1 In at 2.15 Å (Cu–F–In 147°) and 2 Na at 2.48 and 2.96 Å"}, "shortest_distances_of_other_pairs_Å": {"Na–In": 3.48, "Na–Cu": 3.48, "Cu–In": 3.49, "Na–Na": 3.64, "Cu–Cu": 3.64}, "lowest_mixture_of_other_formulas": [{"formula": "NaInF4", "space_group": "P2_1", "share_of_atoms": 0.545, "formation_energy_eV_per_atom": -2.914, "structure_is_from": "our own calculations"}, {"formula": "NaCuF3", "space_group": "P-1", "share_of_atoms": 0.455, "formation_energy_eV_per_atom": -2.349, "structure_is_from": "the Materials Project"}], "energy_above_that_mixture_meV_per_atom": -1}, "notes_on_the_results": {"notes": ["DFT reaches this structure both by itself and after a learned potential has taken the relaxation's first steps. No distortion of lower symmetry was looked for, except any that an order of spins or orbitals brings, so the crystal may be unstable against one.", "The crystal's relaxation moved far from the starting structure.", "Through its 8 F, Na1 shares edges with 6 Na, 2 Cu and 4 In. Through its 7 F, Na2 shares edges with 4 Na, 2 Cu and 3 In, and corners with 2 Cu and 1 In. Through its 6 F, Cu shares edges with 4 Na and 2 In, and corners with 2 Na, 2 Cu (Cu–F–Cu 133°) and 2 In. Through its 7 F, In shares edges with 7 Na and 2 Cu, and corners with 1 Na and 2 Cu.", "Occupations of the d shells' natural orbitals, out of 1 for each spin, with U = 3 eV on Cu: Cu, majority 1.00 × 3, 0.99 × 2 and minority 1.00 × 3, 0.99, 0.19.", "The electrons with a U may settle in several states, and this is the lowest that a search found in this cell.", "The band gap is indirect, from Γ to the zone-boundary point k = (0, 0.5, 0). The least direct gap lies at Γ. Here k is in the reciprocal axes of the conventional cell."]}, "run_times": {"relaxation_and_ground_state": ["The learned potential PET-MAD, first guess at the structure, which DFT may not use (44 atoms): 12 s on 4 vCPUs (AMD EPYC).", "r²SCAN+U single point, 23 runs (spin-polarised): from 13 s (44 atoms, 24 k-points) to 73 s (44 atoms, 72 k-points) on 16 vCPUs (AMD EPYC), summing to 12 min.", "r²SCAN+U single point (44 atoms, 24 k-points, light settings): 20 s on 4 vCPUs (AMD EPYC).", "r²SCAN+U search for the lowest filling of the orbitals, 3 runs (44 atoms, 4 k-points, spin-polarised, light settings): 63 s to 11 min each on 4 vCPUs (AMD EPYC), summing to 23 min.", "r²SCAN+U relaxation, 2 runs (44 atoms, spin-polarised, 8 steps): 39 s (24 k-points) and 51 s (18 k-points) on 16 vCPUs (AMD EPYC).", "r²SCAN+U single point with band energies, 2 runs (44 atoms, 72 k-points, spin-polarised): 46 s (bands at 10 k-points) and 83 s (bands at 53 k-points) on 16 vCPUs (AMD EPYC).", "Together these used 5.6 vCPU-hours."]}}